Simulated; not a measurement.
{"material": "amorphous Sb₂₃Si₆Te₆₀S₁₁", "family": "selector and phase-change alloys", "design": {"base": "Te", "second": "Sb", "second_percent": 23, "third": "Si", "third_percent": 6, "fourth": "S", "fourth_percent": 11}, "nominal_atomic_percent": {"S": 11.0, "Sb": 23.0, "Si": 6.0, "Te": 60.0}, "method": "One cell of this glass, which learned potentials quenched from the melt and DFT then relaxed. One cell's values scatter about the glass's. The melts were cooled under a load, which was chosen to bring six trial glasses near their measured densities. So fast a quench leaves more disorder than a real glass has, and the composition may really crystallise or unmix. VASP then calculated the cells in r²SCAN+rVV10 at one k-point, without spin. A cell counts as relaxed if no force is over 0.15 eV/Å. A learned potential proposes how the ions follow a strain or a field, and directions in which it slides are pinned. That can leave one cell's modulus a fifth too high. The moduli are Voigt's averages, an upper bound. Neighbours are counted within 0.4 Å of the sum of their covalent radii but not across four-membered rings, and their means are over the atoms. The mean bond length averages each kind of bond's median. The formation energy is from the elements' crystals and molecules, whose runs had their own cutoff and k-meshes, with no correction. The electrons' responses are plain r²SCAN's. The spectrum is of independent electrons on a finer mesh, with the empty bands raised by HSE06's shift. Tauc's line is fitted where α is 100,000 to 400,000 per cm. The index is at 1550 nm, from that spectrum alone. The index leaves out the defects' absorption, below the Tauc gap or under 0.25 eV in r²SCAN. A nearly gapless cell's index can be a fifth from the others'.", "check_against_measurements": {"summary": "Against measurements on chalcogenide films and glasses, this method's mean error, and its root-mean-square error in a change, were: density 3% low and 4% (32 cases, and 1 with no value); Young's modulus 14% low and 20% (32 cases); index 7% high and 11% (18 cases); dielectric constant κ 4% high and 24% (8 cases, and 2 with no value); Tauc gap 22% low and 29% (27 cases). Over amorphous materials of all sorts, they were 1% high and 2% for 50 bond lengths, and 1% high and 13% for 53 coordination numbers. Between like materials the Tauc gap did no better than predicting no change. There were too few cases to judge dielectric constant κ. No formation energy or thermal conductivity was compared.", "properties": {"density": {"bar": "met", "least_change_taken_as_resolved": "10%"}, "Young's modulus": {"bar": "missed, with an error in a change of 20%, against a bar of 13% and 44% for predicting no change", "least_change_taken_as_resolved": "22%"}, "refractive index": {"bar": "missed, with an error in a change of 11%, against a bar of 3.5% and 22% for predicting no change", "least_change_taken_as_resolved": "13%"}, "mean bond length": {"bar": "missed, with an error in a change of 2.7% among films, against a bar of 2% and 22% for predicting no change", "least_change_taken_as_resolved": "4%"}, "mean coordination number": {"bar": "missed, with an error in a change of 13% (15% among films), against a bar of 10% and 69% for predicting no change", "least_change_taken_as_resolved": "17%"}}, "failed": {"Tauc gap, between like materials": "an error in a change of 29%, against a bar of 9% and 24% for predicting no change"}}, "atoms_in_the_cell": {"S": 11, "Sb": 24, "Si": 6, "Te": 61}, "density_g_per_cm3": 5.368, "youngs_modulus_gpa": 20.415, "mean_coordination": 2.647, "mean_bond_length_angstrom": 2.769, "formation_energy_ev_per_atom": -0.055, "bulk_modulus_gpa": 16.264, "shear_modulus_gpa": 7.908, "failures": [], "structure_from_the_learned_potential": {"cubic_cell_side_angstrom": 14.996, "positions_angstrom": {"S": [[10.418, 8.905, 0.948], [8.234, 9.551, 13.213], [11.363, 10.933, 13.601], [14.546, 12.859, 5.006], [12.781, 14.755, 7.123], [11.242, 0.028, 0.943], [13.703, 13.32, 13.837], [9.316, 12.202, 1.213], [9.59, 3.351, 14.805], [12.431, 11.731, 2.008], [0.56, 4.53, 13.272]], "Sb": [[3.427, 1.233, 9.281], [7.784, 14.055, 10.441], [13.483, 0.227, 4.695], [9.604, 5.688, 0.433], [7.237, 3.068, 9.123], [3.772, 4.795, 7.528], [4.034, 4.361, 11.9], [3.243, 9.199, 1.662], [13.105, 10.658, 10.536], [4.264, 12.042, 5.386], [9.813, 2.514, 3.322], [4.337, 12.961, 1.179], [14.427, 0.896, 9.448], [4.477, 7.702, 3.835], [12.164, 5.285, 4.676], [14.197, 7.807, 6.789], [7.777, 7.363, 12.081], [10.832, 1.569, 11.055], [4.006, 12.205, 10.343], [0.351, 12.417, 0.493], [7.592, 2.856, 13.386], [4.772, 2.245, 1.82], [1.157, 3.393, 0.486], [7.973, 10.439, 3.663]], "Si": [[14.554, 2.915, 12.324], [13.229, 14.981, 0.066], [10.219, 9.112, 13.777], [10.964, 10.932, 0.692], [14.032, 13.027, 7.038], [10.931, 13.289, 2.149]], "Te": [[6.711, 7.49, 1.921], [5.852, 4.514, 4.038], [10.079, 10.972, 5.514], [5.913, 9.997, 0.973], [8.934, 4.198, 11.134], [12.435, 5.627, 0.352], [0.805, 1.567, 5.901], [1.957, 3.669, 9.442], [3.64, 14.979, 3.065], [13.778, 7.818, 10.794], [10.516, 14.043, 4.446], [3.34, 1.955, 14.399], [11.688, 7.57, 8.268], [9.692, 12.153, 9.438], [5.487, 13.425, 8.048], [6.161, 11.954, 12.051], [1.113, 5.701, 3.737], [9.383, 5.334, 3.275], [12.951, 3.823, 2.365], [12.577, 8.231, 3.917], [2.585, 13.276, 14.026], [7.178, 1.088, 1.047], [5.496, 1.46, 11.191], [8.784, 4.62, 7.101], [7.245, 2.192, 4.684], [5.871, 9.651, 5.512], [1.011, 13.491, 8.575], [0.701, 11.706, 11.008], [10.244, 8.115, 5.85], [5.405, 5.617, 9.708], [2.405, 10.581, 7.133], [9.248, 0.976, 8.596], [4.793, 2.209, 6.993], [12.486, 14.245, 10.646], [13.268, 3.73, 10.361], [4.929, 8.702, 12.231], [1.153, 10.175, 13.646], [8.357, 8.006, 9.319], [12.651, 2.108, 13.804], [2.231, 8.126, 5.823], [11.415, 2.582, 5.627], [1.058, 0.954, 11.828], [5.931, 5.074, 14.037], [0.051, 0.177, 1.746], [6.237, 14.086, 14.293], [14.984, 8.595, 2.247], [7.468, 10.548, 8.896], [2.36, 11.371, 3.205], [2.832, 6.924, 12.551], [0.927, 7.571, 9.098], [2.8, 5.523, 1.393], [14.529, 5.037, 6.387], [10.889, 7.099, 12.53], [9.254, 14.868, 12.76], [6.682, 6.102, 6.264], [12.982, 10.845, 7.717], [7.69, 14.059, 6.167], [4.129, 9.507, 9.524], [6.826, 13.057, 3.718], [2.004, 2.98, 3.9], [14.381, 8.165, 14.568]]}}, "structure_relaxed_by_dft": {"cubic_cell_side_angstrom": 15.143, "positions_angstrom": {"S": [[10.512, 8.932, 1.178], [8.031, 9.272, 13.897], [11.153, 10.941, 13.868], [14.67, 12.993, 5.136], [12.898, 14.854, 7.253], [11.215, 15.056, 0.797], [13.79, 13.354, 13.968], [9.241, 12.271, 1.377], [9.401, 3.236, 0.147], [12.378, 11.883, 2.075], [0.56, 4.43, 13.362]], "Sb": [[3.586, 1.35, 9.202], [8.092, 14.448, 10.369], [13.729, 0.247, 4.85], [9.641, 5.637, 0.491], [7.369, 3.208, 9.14], [3.835, 5.039, 7.596], [4.098, 4.607, 11.838], [2.936, 9.055, 1.801], [13.351, 11.13, 10.839], [4.075, 12.172, 5.304], [10.163, 2.606, 3.293], [4.325, 12.989, 1.208], [14.54, 0.852, 9.463], [4.12, 7.582, 4.049], [12.675, 5.255, 4.491], [14.285, 7.673, 7.302], [7.608, 7.456, 12.244], [11.007, 1.802, 11.16], [4.551, 12.446, 10.173], [0.283, 12.394, 0.473], [7.682, 2.789, 13.497], [4.999, 2.081, 1.736], [1.251, 3.175, 0.31], [7.615, 10.212, 3.73]], "Si": [[14.664, 2.849, 12.403], [13.246, 14.991, 0.046], [10.126, 9.067, 14.167], [10.883, 10.994, 0.836], [14.177, 13.145, 7.173], [10.868, 13.434, 2.152]], "Te": [[6.376, 7.394, 2.108], [6.111, 4.412, 3.973], [9.596, 11.0, 6.116], [5.837, 10.062, 1.335], [9.08, 4.17, 11.321], [12.456, 5.613, 0.103], [0.952, 1.558, 6.007], [2.094, 3.804, 9.526], [3.658, 15.127, 3.057], [13.791, 8.062, 11.099], [10.536, 14.528, 4.367], [3.681, 2.074, 14.369], [11.795, 7.735, 8.9], [10.294, 12.724, 9.595], [5.524, 13.867, 7.828], [6.886, 11.673, 11.467], [1.292, 5.698, 3.629], [9.758, 5.467, 3.338], [13.324, 3.825, 2.057], [12.874, 8.745, 4.966], [2.553, 13.45, 14.274], [7.276, 0.629, 0.893], [5.607, 1.563, 11.171], [8.905, 4.933, 7.195], [7.629, 2.226, 4.632], [5.549, 9.701, 5.623], [1.079, 13.674, 8.664], [0.901, 11.809, 11.101], [10.397, 8.248, 6.304], [5.581, 5.814, 9.717], [2.213, 10.793, 7.215], [9.503, 1.225, 8.596], [4.926, 2.477, 6.982], [12.632, 14.337, 10.832], [13.411, 3.747, 10.425], [4.953, 9.009, 12.158], [1.174, 10.238, 13.747], [8.316, 8.097, 8.675], [12.74, 2.034, 13.9], [1.857, 8.331, 5.98], [11.743, 2.837, 5.658], [1.075, 0.951, 11.811], [6.201, 5.486, 13.862], [15.003, 0.047, 1.791], [6.169, 13.934, 14.321], [15.111, 8.548, 2.161], [8.084, 10.88, 8.672], [2.19, 11.395, 3.188], [2.819, 7.159, 12.418], [0.974, 7.751, 9.633], [2.791, 5.343, 1.258], [14.838, 5.019, 6.555], [10.804, 7.196, 12.704], [9.262, 0.1, 12.841], [6.759, 6.252, 6.144], [13.189, 10.968, 8.007], [8.019, 13.891, 6.135], [4.046, 9.794, 9.398], [6.776, 12.972, 3.812], [2.068, 2.889, 3.874], [14.633, 8.122, 14.637]]}}, "run_times": ["melt and quench on a learned NEP in LAMMPS, and an anneal on PET-MAD-S 1.6, 6 runs (98 to 102 atoms): 1,076 to 1,202 s each on 4 vCPUs (AMD EPYC).", "r²SCAN+rVV10 relaxation in VASP, 6 runs (98 to 102 atoms): 931 to 3,409 s each on 16 vCPUs (AMD EPYC, Intel Xeon).", "r²SCAN response to a field in VASP, with no result, 2 runs: 145 to 156 s each on 16 vCPUs (AMD EPYC).", "r²SCAN+rVV10 elastic constants in VASP, 5 runs (98 to 102 atoms): 1,523 to 2,465 s each on 16 vCPUs (AMD EPYC).", "HSE06 levels in VASP, 3 runs (98 to 102 atoms): 169 to 275 s each on 16 vCPUs (AMD EPYC).", "r²SCAN optical spectrum in VASP, 3 runs (98 to 102 atoms): 500 to 1,426 s each on 16 vCPUs (AMD EPYC, Intel Xeon).", "r²SCAN response to a field in VASP (102 atoms): 5,232 s on 16 vCPUs (AMD EPYC).", "r²SCAN+rVV10 force constants in VASP (102 atoms): 877 s on 16 vCPUs (AMD EPYC)."]}